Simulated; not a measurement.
{"formula": "GaP", "space_group": "P4_2/mnm", "property": "infrared spectrum", "method": {"name": "r²SCAN, from the harmonic vibrations at Γ and the Born charges", "program": "dft", "known_error": "In our tests of r²SCAN on 200 measured infrared and Raman lines of 41 crystals, half of the frequencies were within 1.6% and nine in ten within 7%, soft ones worst, but no intensity was compared with a measurement."}, "notes": ["Only a few kinds of bond are examined in naming a mode's motion, so it may also stretch others.", "The lines are at their harmonic, transverse frequencies. Stability away from Γ wasn't calculated. Intensities are areas, averaged over directions and for a mole of the formula as it's written. A relative one has the largest as 100, and is null where symmetry forbids the line. Brackets give the direction of the field that is absorbed. Only the main shares of the kinetic energy are given.", "The remaining notes are on the crystal's structure and ground state.", "The gap in r²SCAN is typically 20 to 30% too narrow, by our tests."], "values": {"infrared_active_lines": 4, "strongest_line_cm-1": 365, "its_intensity_km_per_mol": 276, "total_intensity_km_per_mol": 609, "highest_polar_longitudinal_frequency_cm-1": 414, "lines": [{"frequency_cm-1": 32, "symmetry": "B1g", "relative_intensity": null, "raman_active": true, "kinetic_energy": "Ga 68%, P 32%"}, {"frequency_cm-1": 76, "symmetry": "Eg", "relative_intensity": null, "raman_active": true, "kinetic_energy": "Ga 73%, P 27%"}, {"frequency_cm-1": 110, "symmetry": "B1u", "relative_intensity": null, "raman_active": false, "kinetic_energy": "Ga 80%, P 20%"}, {"frequency_cm-1": 125, "symmetry": "A2g", "relative_intensity": null, "raman_active": false, "kinetic_energy": "Ga 91%"}, {"frequency_cm-1": 145, "symmetry": "A1g", "relative_intensity": null, "raman_active": true, "kinetic_energy": "Ga 80%, P 20%"}, {"frequency_cm-1": 202, "symmetry": "Eu (⊥ c)", "relative_intensity": 0, "raman_active": false, "kinetic_energy": "Ga 89%"}, {"frequency_cm-1": 246, "symmetry": "B2g", "relative_intensity": null, "raman_active": true, "kinetic_energy": "Ga 100%"}, {"frequency_cm-1": 277, "symmetry": "B1g", "relative_intensity": null, "raman_active": true, "kinetic_energy": "P 68%, Ga 32%", "motion": "stretches Ga–P"}, {"frequency_cm-1": 313, "symmetry": "Eu (⊥ c)", "relative_intensity": 58, "raman_active": false, "kinetic_energy": "P 75%, Ga 25%", "motion": "stretches Ga–P"}, {"frequency_cm-1": 335, "symmetry": "A2g", "relative_intensity": null, "raman_active": false, "kinetic_energy": "P 91%"}, {"frequency_cm-1": 364, "symmetry": "Eg", "relative_intensity": null, "raman_active": true, "kinetic_energy": "P 73%, Ga 27%", "motion": "stretches Ga–P"}, {"frequency_cm-1": 365, "symmetry": "Eu (⊥ c)", "relative_intensity": 100, "raman_active": false, "kinetic_energy": "P 83%, Ga 17%", "motion": "stretches Ga–P"}, {"frequency_cm-1": 369, "symmetry": "B1u", "relative_intensity": null, "raman_active": false, "kinetic_energy": "P 80%, Ga 20%", "motion": "stretches Ga–P"}, {"frequency_cm-1": 384, "symmetry": "A2u (∥ c)", "relative_intensity": 63, "raman_active": false, "kinetic_energy": "P 69%, Ga 31%", "motion": "stretches Ga–P"}, {"frequency_cm-1": 388, "symmetry": "B2g", "relative_intensity": null, "raman_active": true, "kinetic_energy": "P 100%", "motion": "stretches Ga–P"}, {"frequency_cm-1": 399, "symmetry": "A1g", "relative_intensity": null, "raman_active": true, "kinetic_energy": "P 80%, Ga 20%", "motion": "stretches Ga–P"}]}, "measured": ["Measured on GaP (F-43m): zone-centre LO phonon 403 cm⁻¹ (approximate, 430 nm particles with bulk-like spectrum, Raman scattering).", "Measured on GaP (zincblende, F-43m): zone-centre LO phonon 402 cm⁻¹ (single crystal, 20 K, Raman scattering).", "Measured on GaP (F-43m): zone-centre LO phonon 402 cm⁻¹ (300 K)."], "structure": {"cell": {"a": 6.655, "c": 3.859}, "sites": [["Ga", "4f", 0.1758, 0.1758, 0], ["P", "4g", 0.1832, 0.8168, 0]], "relaxed_in": "r²SCAN", "starting_structure": "a calculated one from the Alexandria database"}, "ground_state": {"method": "r²SCAN", "program": "dft", "energy_above_hull_meV_per_atom": 91, "magnetic_order": "none"}, "notes_on_the_results": {"notes": ["By symmetry, the optical modes are 2A1g + 2B1g + 2B2g + 2Eg, seen in Raman spectra alone; A2u + 3Eu, seen in infrared spectra alone; and 2A2g + 2B1u, seen in neither.", "The Born charges, as means over directions and each element's atoms, are 2.09 for Ga and −2.09 for P. A line's dipole needn't follow from the mean Born charges, since their principal values run from 1.68 to 2.64 for Ga.", "The remaining notes are on the crystal's structure and ground state.", "The crystal lies 91 meV per atom above another structure of this formula, a measured one (COD 9008846) in space group F-43m."]}, "run_times": {"this_property": ["r²SCAN DFPT Γ-point phonons, permittivity and Born charges with their ground state (8 atoms, 80 k-points, 360-point k-mesh for the density and further k-points of its own for the field's response): 25 s on 16 vCPUs (AMD EPYC)."]}}